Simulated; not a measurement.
{"formula": "Sc3Pd5Zn", "space_group": "P6_3/mcm", "property": "optical response and colour of a metal", "method": {"name": "r²SCAN", "program": "dft", "known_error": "In our tests on 21 metals, its reflectance near 633 nm missed the measured one by 4 percentage points in the median, but by 19 to 28 in copper, TiN and AuAl₂, and in an earlier test by 38 in VN."}, "notes": ["The spectrum is that of independent particles, without local fields or spin–orbit coupling. The free electrons' damping isn't calculated, but taken as 0.1 eV. The transitions between bands are smeared by 0.1 eV, and their lifetimes, which would smooth peaks and dips, are left out.", "A reflectance is a flat surface's at normal incidence, and the colour is that of its mirror reflection in daylight. They and ε are means over polarisations. The film is free-standing and has that mean ε, and the sunlight is AM1.5G. The sphere is far smaller than the wavelength, and a value for a range is a mean over photon energy. The dip is the lowest clear local minimum from 390 to 750 nm, and its place is only rough.", "The lowest plasmon is taken as the first energy at which ε₁ rises through zero with an ε₂ under 2, or under 5 if that zero is sharp. The strongest peak of energy loss can lie far higher. Over 8 eV ε₁ often grazes zero, so the plasmon can be many eV wide, and another zero could have counted. Its energy hasn't been tested against measurement."], "values": {"unscreened_plasma_energy_of_free_electrons_eV": 4.64, "least_unscreened_plasma_energy_over_polarisations_eV": 4.52, "polarisation_of_plasmon_and_onset": "none, as they are those of the mean ε", "lowest_plasmon_eV": 11.01, "interband_onset_eV": null, "reflectance_percent": {"450 nm": 42, "550 nm": 43, "633 nm": 45, "650 nm": 48}, "permittivity_at_633_nm": {"ε1": 0.35, "ε2": 11}, "dip_in_reflectance": {"wavelength_nm": 480, "reflectance_percent": 40}, "interband_ε2": {"0.5 eV": 93, "0.75 eV": 49, "1 eV": 27, "1.25 eV": 15, "1.5 eV": 11, "2 eV": 11, "3 eV": 13, "5 eV": 9.8}, "colour_CIELAB": {"L*": 71, "a*": 2, "b*": 1, "C*": 2}, "sunlight_absorbed_by_an_opaque_piece_percent": 39, "daylight_through_a_10_nm_film_percent": 36, "width_of_hyperbolic_range_eV": 0.0, "absorption_of_a_small_sphere_in_water_um2_per_um3": {"400 to 700 nm": 19, "700 to 1350 nm": 6.6}, "mean_interband_ε2_from_800_to_2500_nm": 33}, "structure": {"cell": {"a": 7.926, "c": 5.502}, "sites": [["Sc", "6g", 0.364, 0, 0.25], ["Pd", "4d", "1/3", "2/3", 0], ["Pd", "6g", 0.7001, 0, 0.25], ["Zn", "2b", 0, 0, 0]], "relaxed_in": "r²SCAN", "starting_structure": "a calculated one from the Alexandria database"}, "ground_state": {"method": "r²SCAN", "program": "dft", "energy_above_hull_meV_per_atom": 54, "magnetic_order": "none"}, "notes_on_the_results": {"notes": ["The free electrons' plasma energy is 4.64 eV (4.5 across c and 4.9 along c). The mean ε₁ first rises through zero at 1.93 eV, but with an ε₂ of 10 that is too damped to count as a plasmon. The lowest zero that is sharp, or has little loss, is the plasmon at 11.01 eV.", "Up to 8 eV, the mean ε₂ of the transitions between bands has a local peak of 13 at 4.0 eV. It is already over 1 at 0.3 eV, the lowest energy that is looked at, so no onset is given. A clear window, in which it stays under 1 just above the plasmon, is looked for only where the plasmon lies under 5 eV.", "At 633 nm, by axis, ε is −2.0 + 6.8i across c and 5.0 + 18i along c. Depending on the polarisation, it reflects 43% across c and 48% along c, a contrast of 5 points.", "Between 0.5 and 5 eV, a small sphere of it in water absorbs with its most prominent peak at 1.90 eV, where its cross-section for each volume is 24 μm² per μm³ and ε is −3.3 + 6.6i for the polarisation that absorbs most. By 5 eV that cross-section has risen further, to 55. The sphere's plasmon needs ε₁ near −3.5 and a small ε₂.", "From 2.20 eV to 3.45 eV, ε₁ is negative for one polarisation and positive for another, and that is the widest of several such stretches. But to count as hyperbolic it has to be larger in size than ε₂ in both, and no such range is 0.05 eV wide. Within that stretch it comes nearest at 2.56 eV, where ε is 4.5 + 8.1i across c and −4.2 + 14i along c."]}, "run_times": {"this_property": ["r²SCAN single point with independent-particle optics (18 atoms, 288 k-points, 307 bands, k·p interpolation between the k-points): 7.1 min on 4 vCPUs (Intel Xeon)."]}}